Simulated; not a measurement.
{"formula": "SrSbS2F", "space_group": "P-1", "property": "point defect", "of": {"defect": "S on F's site", "site": ["F", "2i", 0.0001, 0.2489, 0.9993]}, "method": {"name": "HSE06 supercell at one k-point, with the atoms held where r²SCAN+rVV10 left them after a search in PBEsol, and corrected for its size", "program": "VASP 6.6.1, with our DFT code for the band gap and the permittivities, and pydefect 0.10.1 for the correction"}, "notes": ["Charges from +3 to −1 were calculated, in a supercell of 80 atoms whose images lie 11.7 Å apart. There, at one mean-value k-point, away from Γ, VASP relaxed 17 defect structures with PBEsol, and then, with r²SCAN+rVV10, the best at each charge that the defect held. A relaxation stops, often at its first step in the second functional, once it is predicted to gain under 4 meV more in the first or 8 meV in the second, and that gain is counted. One that runs out of steps may have up to 50 meV left. The size correction (after Kumagai and Oba) uses a static permittivity of 10.0 to 14.3 by axis. Of two sites it is on the one that is lowest at a charge of −1, by 0.02 eV in PBEsol. Its other charges were started only there, and on another site its levels may differ.", "VASP then ran HSE06 on six of the defect's structures and on the perfect cell, with the atoms held. Those are the states that were stable in r²SCAN or might become so, and the hybrid hasn't tested any other charge. The valence-band top is the perfect cell's highest level, moved by r²SCAN's step from its k-point to the true top, and the gap of 2.1 eV is HSE06's by our DFT code. These values leave out spin–orbit coupling, which hardly changes the ground state's gap.", "The remaining notes are on the crystal's structure and ground state.", "The gap in r²SCAN+rVV10 is typically 20 to 30% too narrow, by our tests."], "caution": "Some of these results are doubtful; see the notes after them.", "structure": {"cell": {"a": 5.785, "b": 5.857, "c": 13.34, "alpha": 85.58, "beta": 86.12, "gamma": 89.84}, "sites": [["Sr", "2i", 0.2318, 0.4792, 0.106], ["Sr", "2i", 0.2682, 0.0162, 0.8939], ["Sb", "2i", 0.2295, 0.9635, 0.3688], ["Sb", "2i", 0.2735, 0.5975, 0.6318], ["S", "2i", 0.1599, 0.3813, 0.3772], ["S", "2i", 0.2186, 0.9615, 0.1909], ["S", "2i", 0.2809, 0.5278, 0.8093], ["S", "2i", 0.335, 0.0203, 0.6291], ["F", "2i", 0.0001, 0.2489, 0.9993], ["F", "2i", 0.5, 0.2516, 0.9992]], "relaxed_in": "r²SCAN+rVV10", "starting_structure": "a calculated one from the Open Quantum Materials Database"}, "values": {"host_band_gap_eV": 2.06, "stable_charges": [3, 1, -1], "transition_levels": [{"charges": "+3/+1", "above_valence_band_eV": 0.56, "below_conduction_band_eV": 1.5}, {"charges": "+1/-1", "above_valence_band_eV": 1.54, "below_conduction_band_eV": 0.52}]}, "ground_state": {"method": "r²SCAN+rVV10", "program": "our DFT code", "energy_above_hull_meV_per_atom": 0, "magnetic_order": "none"}, "notes_on_the_results": {"notes": ["As the Fermi level rises through the gap, the defect's charge goes from +3 to +1, then −1. (+3/+1) lies 0.56 eV above the valence-band top and 1.50 eV below the conduction-band bottom. It takes more than one electron at once (negative U), and there the charge +2 lies 0.39 eV higher. (+1/−1) lies 1.54 eV above the valence-band top and 0.52 eV below the conduction-band bottom. It takes more than one electron at once (negative U), and there the charge 0 lies 0.15 eV higher.", "Counting from the valence-band top, the study from r²SCAN+rVV10's energies, in the same gap, has (+3/+1) at 0.41 eV; (+1/−1) at 1.45 eV.", "At a charge of −1, it has 4 Sr at 2.69 Å and 4 F at 3.05 to 3.10 Å, where F had 4 Sr at 2.49 Å and 4 F at 2.89 to 2.94 Å. At a charge of +1, it has 1 S at 2.06 Å and 2 F at 2.83 to 2.93 Å, where F had 4 Sr at 2.49 Å and 4 F at 2.89 to 2.94 Å (of which 4 Sr are now 2.73 to 3.33 Å away and 2 F are now 3.26 to 3.31 Å away), and lies 0.9 Å off the site. At a charge of +3, it has 2 S at 2.01 to 2.11 Å, where F had 4 Sr at 2.49 Å and 4 F at 2.89 to 2.94 Å (of which 4 Sr are now 2.72 to 4.83 Å away and 4 F are now 3.22 to 4.17 Å away), and lies 2.5 Å off the site, and one S atom has moved 1.2 Å away from the defect's site.", "At a charge of +3 it has moved so far that it is really an interstitial beside a vacancy. Only the nearest neighbours are listed, so longer bonds may be left out."], "on_the_method": {"known_error": "This sort of defect wasn't checked systematically, but donors' levels deeper than 0.1 eV were 0.3 eV from measured ones on average, and anion vacancies' 0.5 eV."}}, "run_times": {"this_property": ["Our DFT code, r²SCAN single point (20 atoms, 24 k-points): 19 s on 4 vCPUs (AMD EPYC).", "Our DFT code, r²SCAN single point (20 atoms, 100 k-points): 16 s on 16 vCPUs (AMD EPYC).", "Our DFT code, r²SCAN single point with band energies, 3 runs (20 atoms, 24 k-points): from 8 s (bands at 15 k-points) to 13 s (bands at 70 k-points) on 16 vCPUs (AMD EPYC), summing to 33 s.", "Our DFT code, HSE06 single point with band energies (20 atoms, 24 k-points, bands at 3 k-points): 2.0 min on 32 vCPUs (Intel Xeon).", "Our DFT code, r²SCAN single point with band energies (20 atoms, 50 k-points, bands at 4 k-points): 13 s on 16 vCPUs (Intel Xeon).", "Our DFT code, r²SCAN DFPT Γ-point phonons, permittivity and Born charges with their ground state (20 atoms, 36 k-points, further k-points of its own for the field's response): 4.0 min on 16 vCPUs (Intel Xeon).", "pydefect, finite-size charge corrections, 30 runs: 1 to 5 s each on 4 vCPUs, summing to 70 s.", "Its runs, timed or not, include those on the perfect crystal, and the semilocal search for the defect's structures."]}}